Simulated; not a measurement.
{"formula": "Eu2Cd2As3", "space_group": "C2/m", "property": "Bader charges", "method": {"name": "r²SCAN+rVV10, with Bader's analysis of the density", "program": "our DFT code", "known_error": "In our tests on over 100 crystals, our DFT code's and VASP's mean charges of an element differed by 0.01 e in the median, and by about 0.3 e at most, in perchlorates, where our DFT code's match a calculation with all the electrons."}, "notes": ["Sites are numbered by element in the order of the structure's list, and are given only where an element's atoms differ by 0.05 e or more.", "A Bader charge is not an oxidation state: in a salt it's usually smaller, and in an alloy it also counts how the atoms share the space.", "Our own script averages the atoms' charges, and gives any maximum of the density on a bond between two like atoms of a non-metal or metalloid to those atoms.", "Electrons between the atoms, as in an electride, count as an atom's unless the density has a maximum there.", "The remaining notes are on the crystal's structure and ground state.", "r²SCAN can make the volume of a compound of divalent Eu 5% too small."], "caution": "The crystal's structure or ground state is in some doubt; see the notes after the results.", "structure": {"cell": {"a": 16.051, "b": 4.386, "c": 12.2, "beta": 126.2}, "sites": [["Eu", "4i", 0.1041, 0, 0.4519], ["Eu", "4i", 0.23, 0, 0.8274], ["Cd", "4i", 0.0918, 0, 0.1606], ["Cd", "4i", 0.4517, 0, 0.1836], ["As", "4i", 0.1293, 0, 0.9744], ["As", "4i", 0.3378, 0, 0.6798], ["As", "4i", 0.4167, 0, 0.3791]], "relaxed_in": "r²SCAN+rVV10", "starting_structure": "a measured one from the Crystallography Open Database"}, "values": {"mean_charges_e": {"Eu": 1.36, "Cd": 0.39, "As": -1.17}, "charges_of_unlike_sites_e": {"Cd1": 0.42, "Cd2": 0.36, "As1": -1.15, "As2": -1.22, "As3": -1.13}, "mean_basin_volumes_Å3": {"Eu": 20.6, "Cd": 21.0, "As": 30.0}}, "ground_state": {"method": "r²SCAN+rVV10", "program": "our DFT code", "energy_above_hull_meV_per_atom": 6, "magnetic_order": "ferromagnetic", "kind_of_order_is_decided_in_this_method": false}, "notes_on_the_results": {"notes": ["The remaining notes are on the crystal's structure and ground state.", "The magnetic order is undecided, since the lowest states are too close to rank with confidence.", "r²SCAN puts europium's filled 4f states too high, which often closes a gap, and then makes its magnetic order unreliable. In that functional the crystal's electrons nearly fill whole bands, so the real one may well be a semiconductor.", "r²SCAN+rVV10 can choose the wrong magnetic order in a metal."]}, "run_times": {"this_property": ["Our DFT code, r²SCAN+rVV10 single point with Bader charges (14 atoms, 320 k-points, spin-polarised): 2.2 min on 16 vCPUs (AMD EPYC)."]}}